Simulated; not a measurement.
{"formula": "C2H8NNaO6P2", "space_group": "P-1", "property": "large polarons", "method": {"name": "r²SCAN+rVV10, by Fröhlich's model and Feynman's solution of it, from the band masses, the Born charges and the vibrations at Γ, with the response to a field in r²SCAN", "program": "dft", "known_error": "In our tests on six simple semiconductors and halides, the electrons' coupling lay within 20% of the value that follows from measurements in five (listed by Devreese, arXiv:cond-mat/0004497) and was half of it in CuCl (whose measured phonon we took from memory), and holes, edges of d or f bands and compounds of Pb, Bi or Po weren't tested."}, "notes": ["Masses are in electron masses, at the polar phonons' energy from each band edge, and α is the Fröhlich coupling. The model leaves out short-range forces, which can trap a carrier whatever its α.", "Here k is in the reciprocal vectors of the cell that is given.", "The remaining notes are on the crystal's structure and ground state.", "The gap in r²SCAN+rVV10 is typically 20 to 30% too narrow, by our tests."], "structure": {"cell": {"a": 5.502, "b": 7.965, "c": 8.99, "alpha": 98.56, "beta": 101.96, "gamma": 101.45}, "sites": [["Na", "2i", 0.0506, 0.3711, 0.3499], ["C", "2i", 0.2536, 0.1966, 0.7687], ["C", "2i", 0.3002, 0.2928, 0.9362], ["P", "2i", 0.3483, 0.9878, 0.7675], ["P", "2i", 0.4044, 0.3437, 0.6532], ["O", "2i", 0.1703, 0.8855, 0.8591], ["O", "2i", 0.2413, 0.4721, 0.6332], ["O", "2i", 0.2728, 0.8823, 0.6045], ["O", "2i", 0.3138, 0.5941, 0.2754], ["O", "2i", 0.3485, 0.2223, 0.4852], ["O", "2i", 0.3742, 0.9749, 0.1481], ["N", "2i", 0.028, 0.844, 0.3009], ["H", "2i", 0.0824, 0.8962, 0.4183], ["H", "2i", 0.0983, 0.7314, 0.289], ["H", "2i", 0.1316, 0.9254, 0.2441], ["H", "2i", 0.23, 0.4118, 0.9389], ["H", "2i", 0.2014, 0.2111, 1.0031], ["H", "2i", 0.2473, 0.9162, 0.9757], ["H", "2i", 0.4998, 0.188, 0.4549], ["H", "2i", 0.5033, 0.328, 0.9927]], "relaxed_in": "r²SCAN+rVV10", "starting_structure": "a measured one from the Crystallography Open Database"}, "values": {"electron_frohlich_coupling": 2.52, "electron_polaron_binding_meV": 182, "electron_polaron_mass_m_e": 1.4, "hole_frohlich_coupling": 5.42, "hole_polaron_binding_meV": 409, "hole_polaron_mass_m_e": null, "mean_longitudinal_polar_phonon_meV": 69}, "ground_state": {"method": "r²SCAN+rVV10", "program": "dft", "energy_above_hull_meV_per_atom": 82, "magnetic_order": "none"}, "notes_on_the_results": {"notes": ["ε∞ is 2.46 and ε₀ is 4.47, and 1/ε∞ − 1/ε₀, as a mean over directions, is 0.182. The longitudinal polar modes that screen most lie between 24 and 206 meV. One mean stands for them only roughly.", "Electrons, at Γ: the conductivity mass is 0.81, and α uses ⟨√m⟩² = 0.81. Summed over the polar modes, α is 2.52, and with a mean phonon of 70 meV the length √(ħ/2mω) is 8.2 Å. The polaron is bound by 182 meV, and its mass is 1.4.", "Holes, at the zone-boundary point k = (0, 0, 0.5): the conductivity mass is 3.2, and α uses ⟨√m⟩² = 3.6. Summed over the polar modes, α is 5.42, and with a mean phonon of 70 meV the length √(ħ/2mω) is 3.9 Å. The polaron is bound by 409 meV, and its mass is 30. With the band's anisotropy, the coupling adds to the polaron's mass, to first order, as α = 7.24 would in a round band. By direction and band, the masses run from about 1.5 to 22 or more, so one mass stands for them only roughly. The polaron's mass counts as no value, since at so strong a coupling it rises steeply with any error in α, and the carrier may trap itself. Many carriers would lie further from the edge than the band was followed, so the conductivity mass and the polaron's mass are rough. At Γ the valence bands are within 0.04 eV of this edge, which a parabola with that conductivity mass wouldn't be, so the holes' values are rough.", "Each band within 0.12 eV of an edge is calculated out to 0.4 Å⁻¹ from it, and interpolated smoothly between the calculated directions. The conductivity mass is from the carriers' mean squared speed in those bands, by Boltzmann's weights. Their kT is set to two fifths of the phonons' energy, so that a parabolic band's current would be carried at that energy.", "For the coupling and the range of masses, a band is taken as a parabola in each direction, which understates α and the polaron's mass where it flattens further out. Where it doesn't reach the phonons' energy, the parabola is fitted where it comes nearest to that, and is rough. In the coupling, a split-off band counts by its Boltzmann factor at 300 K, or is left out if it's over 0.04 eV away and flat in some direction. A polaron's mass is the conductivity mass times the factor that Feynman's whole solution gives for the ellipsoid that best fits its band."]}, "run_times": {"this_property": ["r²SCAN+rVV10 finite-difference Γ-point phonons with their ground state (40 atoms, 24 k-points): 11 min on 16 vCPUs (Intel Xeon).", "r²SCAN DFPT permittivity and Born charges with their ground state (40 atoms, 24 k-points, further k-points of its own for the field's response): 17 s on 16 vCPUs (Intel Xeon).", "r²SCAN+rVV10 single point with band energies, 2 runs (40 atoms, 24 k-points, bands at 189 k-points): 21 to 28 s each on 16 vCPUs (Intel Xeon).", "Together these used 3.3 vCPU-hours."]}}